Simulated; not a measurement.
{"formula": "K3NaPa2Te6", "space_group": "C2/m", "property": "relaxed structure and formation energy", "method": {"name": "r²SCAN+rVV10", "program": "dft", "known_error": "On compounds of Pa to Cm in our tests, with or without rVV10, it missed over 50 measured formation enthalpies by 0.07 to 0.08 eV per atom and 147 volumes by 2.2% on average. Its competing phases and elements may have used any of our builds. Put on one zero, their energies agreed within 0.13 meV per atom in nine of ten, but about one magnetic run in fifty ended in another state."}, "notes": ["A learned potential took the relaxation's first steps, and DFT finished it. No distortion of lower symmetry was looked for, except any that an order of spins or orbitals brings, so the crystal may be unstable against one.", "The hull is built from a list of measured and predicted phases of these elements, in the same method. Most of those were relaxed by a learned potential and then loosely by DFT, which in a few left the potential's cell as it was.", "In our tests the cohesive energies of Th to Cm missed by up to 1 eV per atom.", "A label such as K1 counts that element's sites, in the structure's order.", "The formation energy is relative to bcc K, bcc Na, tetragonal Pa and trigonal Te.", "Our list of phases has no other structure of this formula, so none was compared.", "Few compounds of Pa have been made, so a missing competing phase is likelier than usual.", "A partly filled 5f shell has several states in r²SCAN, and a calculation can end in one that is up to 0.1 eV per atom above the lowest, with another gap and another ranking of the magnetic orders.", "The moments on protactinium are the spins alone, without the orbital moment, which opposes the spin and is usually as large or larger. The real moments on protactinium, and their order, may be quite different, or they may vanish.", "Protactinium has no stable isotope, so this crystal is radioactive.", "With moments on an open 5f shell, the gap in r²SCAN+rVV10 was typically one to two thirds of HSE06's in our tests, both without spin–orbit coupling, which may narrow them.", "r²SCAN+rVV10 can choose the wrong magnetic order, or give one to a crystal that really has none."], "values": {"formation_energy_eV_per_atom": -1.253, "energy_above_hull_meV_per_atom": 0, "cohesive_energy_eV_per_atom": 3.97, "band_gap_eV": 0.92, "gap_is_direct": true, "least_direct_gap_eV": 0.92, "density_g_per_cm3": 5.19, "volume_Å3_per_atom": 36.45, "magnetic_order": "antiferromagnetic", "kind_of_order_is_decided_in_this_method": true, "net_moment_μB_per_formula_unit": 0.0, "dimensions_of_bonding": 3, "is_polar": false, "nearest_neighbours_Å": {"Pa–Te": 3.1, "Na–Te": 3.25, "K–Te": 3.42}, "neighbours": {"K1": "6 Te (2 at 3.42 and 4 at 3.55 Å) [KTe₆ octahedron, angles 80 to 100°]", "K2": "6 Te (2 at 3.46, 2 at 3.50 and 2 at 3.55 Å) [KTe₆ octahedron, angles 79 to 103°]", "Na": "6 Te (2 at 3.25 and 4 at 3.27 Å) [NaTe₆ octahedron, angles 85 to 95°]", "Pa": "6 Te at 3.10 Å [PaTe₆ octahedron, angles 84 to 92°]", "Te1": "2 Pa at 3.10 Å, 1 Na at 3.25 Å and 3 K (1 at 3.42 and 2 at 3.50 Å)", "Te2": "2 Pa at 3.10 Å, 1 Na at 3.27 Å and 3 K (1 at 3.46 and 2 at 3.55 Å)"}, "lowest_mixture_of_other_formulas": [{"formula": "K2PaTe3", "space_group": "C2/m", "share_of_atoms": 0.75, "formation_energy_eV_per_atom": -1.274, "structure_is_by_analogy": true}, {"formula": "Na2PaTe3", "space_group": "C2/m", "share_of_atoms": 0.25, "formation_energy_eV_per_atom": -1.164, "structure_is_from": "Alexandria"}], "energy_above_that_mixture_meV_per_atom": -7}, "structure": {"cell": {"a": 7.927, "b": 13.729, "c": 8.459, "beta": 108.14}, "sites": [["K", "2a", 0, 0, 0], ["K", "4g", 0, 0.3406, 0], ["Na", "2d", 0, 0.5, 0.5], ["Pa", "4h", 0, 0.1676, 0.5], ["Te", "4i", 0.2218, 0, 0.7121], ["Te", "8j", 0.2472, 0.325, 0.7156]], "relaxed_in": "r²SCAN+rVV10", "before_relaxation": {"source": "a calculated one from the Alexandria database", "space_group": "C2/m", "cell": {"a": 7.967, "b": 13.801, "c": 8.602, "beta": 107.98}, "sites": [["K", "2a", 0, 0, 0], ["K", "4g", 0, 0.3402, 0], ["Na", "2d", 0, 0.5, 0.5], ["Pa", "4h", 0, 0.1675, 0.5], ["Te", "4i", 0.218, 0, 0.709], ["Te", "8j", 0.2473, 0.3236, 0.7115]]}}, "notes_on_the_results": {"notes": ["Through its 6 Te, Na shares edges with 6 Pa. Through its 6 Te, Pa shares edges with 3 Na and 3 Pa. That count leaves out K.", "The relaxed crystal is itself among the listed phases, one from Alexandria.", "The band gap is direct, at the zone-boundary point k = (0.5, 0.5, −0.5). The valence bands are as high at the zone-boundary point k = (0, 1, 0), to within 0.01 eV. Spin–orbit coupling, which is left out, splits the 5f bands of protactinium, and may change the band gap markedly. Here k is in the reciprocal axes of the conventional cell.", "Its bands and formation energy have no values with spin–orbit coupling, since the further runs for that didn't find the crystal's gap again, even without the coupling. In r²SCAN+rVV10 their gaps are 0.70 eV with it and 0.76 eV without it, on their own k-mesh."]}, "run_times": {"relaxation_and_ground_state": ["The learned potential PET-MAD, first guess at the structure, which DFT may not use (12 atoms): 12 s on 4 vCPUs (AMD EPYC).", "r²SCAN+rVV10 single point, 4 runs (12 atoms): from 17 s (30 k-points, light settings) to 55 s (30 k-points, spin-polarised, light settings) on 4 vCPUs (Intel Xeon), summing to 2.3 min.", "r²SCAN+rVV10 single point, 12 runs (spin-polarised): from 10 s (12 atoms, 40 k-points, light settings) to 32 s (24 atoms, 20 k-points, light settings) on 16 vCPUs, summing to 3.7 min.", "r²SCAN+rVV10 relaxation, 4 runs (12 atoms, spin-polarised): from 17 s (100 k-points, 2 steps) to 77 s (45 k-points, 6 steps) on 16 vCPUs (Intel Xeon), summing to 3.2 min.", "r²SCAN+rVV10 relaxation (12 atoms, 45 k-points, spin-polarised, 9 steps): 12 min on 16 vCPUs (AMD EPYC).", "r²SCAN+rVV10 relaxation (12 atoms, 100 k-points, spin-polarised, 2 steps): 4.5 min on 32 vCPUs (Intel Xeon).", "r²SCAN+rVV10 single point with band energies, 3 runs (12 atoms, spin-polarised): from 32 s (30 k-points, bands at 10 k-points) to 96 s (100 k-points, bands at 86 k-points) on 16 vCPUs (Intel Xeon), summing to 2.8 min.", "r²SCAN+rVV10+SOC single point with band energies, 2 runs (12 atoms, 30 k-points): 93 s (bands at 10 k-points) and 2.5 min (with a search for the band edges over many further k-points) on 16 vCPUs (Intel Xeon).", "Together these used 9.5 vCPU-hours."]}}